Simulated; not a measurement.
{"formula": "Ta3V3B4", "space_group": "Amm2", "property": "plasma frequency and Fermi velocity", "method": {"name": "r²SCAN", "program": "The DFT code and BoltzTraP2 26.3.1", "known_error": "In our tests on 28 metals, its plasma frequencies missed the measured ones by 13% in the median and were mostly too high, most of all in the magnets Fe and FeSn, at 1.7 and 2.6 times the measured."}, "notes": ["BoltzTraP2 interpolated the bands from 301 irreducible k-points. The sums over the Fermi surface are at 300 K, without spin–orbit coupling. The plasma frequency is Drude's, unscreened. All electrons are taken to have one mean free path λ, which isn't calculated. Correlations that make electrons heavier are left out."], "structure": {"cell": {"a": 3.191, "b": 8.39, "c": 8.375}, "sites": [["Ta", "2a", 0, 0, 0], ["Ta", "4d", 0, 0.1809, 0.3229], ["V", "2a", 0, 0, 0.6423], ["V", "4e", 0.5, 0.2459, 0.573], ["B", "2b", 0.5, 0, 0.2119], ["B", "2b", 0.5, 0, 0.4374], ["B", "4e", 0.5, 0.1074, 0.8159]], "relaxed_in": "r²SCAN", "starting_structure": "a calculated one from the Alexandria database"}, "values": {"plasma_frequency_eV": 4.1, "rms_fermi_velocity_1e5_m_per_s": 4.9, "resistivity_times_mean_free_path_1e-16_ohm_m2": 15.1, "lowest_plasma_frequency_eV": 3.84, "highest_plasma_frequency_eV": 4.55, "resistivity_times_mean_free_path_along_best_axis_1e-16_ohm_m2": 12.6, "resistivity_times_mean_free_path_along_worst_axis_1e-16_ohm_m2": 16.9}, "ground_state": {"method": "r²SCAN", "program": "dft", "energy_above_hull_meV_per_atom": 26, "magnetic_order": "none"}, "notes_on_the_results": {"notes": ["The plasma frequency is 4.55 eV along a, 3.87 along c and 3.84 along b, with a root mean square of 4.10. On their own k-mesh, these sums have 0.30 states per eV and atom at the Fermi level.", "The resistivity times λ is 12.6 × 10⁻¹⁶ Ω m² along a, 16.7 along b and 16.9 along c, with a harmonic mean of 15.1."]}, "run_times": {"this_property": ["r²SCAN single point with band energies (10 atoms, 384 k-points, bands at 118 k-points): 31 s on 4 vCPUs (AMD EPYC).", "r²SCAN single point with band energies, 2 runs (10 atoms, 384 k-points): 10 s (bands at 301 k-points) and 14 s (bands at 320 k-points) on 16 vCPUs (AMD EPYC).", "BoltzTraP2, band interpolation and Boltzmann transport, 2 runs (10 atoms, 7 bands): 3 s (118 irreducible k-points) and 4 s (301 irreducible k-points) on 4 vCPUs (AMD EPYC).", "Together these used 8.9 vCPU-minutes."]}}